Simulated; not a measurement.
{"property": "binding of a point defect to a dislocation", "host": "SiC", "host_structure": "4H", "dislocation": "threading edge (a-type) dislocation", "burgers_vector": "1/3⟨11-20⟩, 3.08 Å long", "line": "[0001]", "glide_plane": "{1-100}", "form": "a bonding from a further search", "defect": "N in place of C", "series": ["Substitutes for C, and its vacancy, at the threading edge (a-type) dislocation in 4H-SiC, by defect", "N in place of C at the dislocations of 4H-SiC, by dislocation"], "definition": "The defect's energy in the perfect crystal less that at its best place found at the core, each over the same cell without it, so that a positive value means attraction. The defect is defined by the atoms added and removed, and may take any shape. The main value has the Fermi level at the middle of each method's own gap, and on each side the charge that HSE06 makes stable there, among those found. The cores' own bands keep their filling.", "cell": "A periodic cell of 480 atoms, 10.1 Å long along the line, has two straight dislocations of opposite sign. Each lies 14 Å from the nearest other, and the cell was strained to cancel its mean stress, except along the line. One dislocation takes the defect.", "method": "Plane-wave PAW DFT in our DFT code, at 0 K, with no vibrations or spin–orbit coupling. Every run has a cutoff of 330 eV (the middle of its fade, and below the program's default for many elements) and Gaussian smearing of 0.01 eV. r²SCAN relaxed the structures, at its own lattice. The values in HSE06 and a dielectric-dependent r²SCAN hybrid (15.1% exact exchange, which is 1/ε∞ in r²SCAN) are single points on those. Each supercell's energy follows our DFT code's search for lower electronic states, magnetic ones included. The reference is a perfect supercell of 480 atoms with the same length along the line. Forces are under 0.02 eV/Å, at the k-point (¼, ¼, ¼). Charged cells have Kumagai and Oba's correction, with r²SCAN's static permittivity (a mean of 10.0), and the two cells are aligned by the potential at the atoms farthest from the cores. A charge counts only where our own test finds its carriers bound to the defect, and not spread through the cell or along a core. A carrier that only a hybrid's own relaxation would trap is missed.", "search": "At the core the learned potential PET-MAD made 75 relaxations, from unlike sites and from random leaps. At each charge of the main search another learned potential relaxed 55 starts. DFT relaxed 13 structures: the lowest of those and some sites picked for their strain or bonding, and at other charges its own lowest and some with a bond opened. The perfect crystal was searched likewise, with 9 in DFT.", "known_errors": "This kind of calculation missed its small check against measurements. In Si, r²SCAN binds neutral O 44% and neutral B 90% more strongly than measured, and neutral Au 53% more weakly, though measurements average over sites. A weaker check of sites, mostly against images of nitride alloys, passed with 9 of 10: in eight cases in GaN, AlN and diamond (four from one experiment) r²SCAN puts the solute on the observed side of the core, as its size alone would, and in GaN it picks the dislocation that gathers more Al, but not the one that gathers more Mg. Binding energies in other hosts, and the charge levels, are unchecked. In 15 repeats, a cell with 1.8 times the atoms changed r²SCAN's binding by 0.025 eV (3%) on average, and by up to 0.08 eV (20%) for a charged dopant in GaAs. In 5, a longer line changed it by 0.016 eV (1%) on average. In 29 random cases, two searches from different seeds, one twice as wide and neither with exchanges of atoms, gave main values within 0.05 eV in 25. For a vacancy and an interstitial in SiC they differed by 0.6 and 0.7 eV (19 and 66%). In 6 cases the energy at some charge differed by over 0.1 eV, so the other charges and the levels are less sure. On 67 bindings in 14 semiconductors, r²SCAN in VASP differed by 0.024 eV (2%) on average, and at most by 0.18 eV (43%), for Cu in InP. That leaves out five in which VASP ended in another spin state, and those in which it gave no value. In 58 tests of r²SCAN, PBEsol and RPBE on small cells, these settings gave forces within 0.5% of those at 600 eV with the default cores.", "doubts": ["Some of these results are doubtful; see the notes after them."], "charge": {"at_the_core": -1, "in_the_perfect_crystal": 1}, "binding_energy_eV": {"r²SCAN": 2.36, "HSE06": 2.05, "dielectric-dependent r²SCAN hybrid": 2.23}, "agreement": "All find attraction. They span 0.31 eV, or 14% of their mean size.", "by_charge": {"+1": {"r²SCAN at the core": "3 Si at 1.72–1.74 Å, 0.0 μB", "r²SCAN in the perfect crystal": "4 Si at 1.91–1.92 Å, 0.0 μB", "binding_eV": {"r²SCAN": 1.65, "HSE06": 1.61}}, "0": {"r²SCAN at the core": "3 Si at 1.71–1.76 Å, 1.0 μB", "r²SCAN in the perfect crystal": "4 Si at 1.91–1.92 Å, 1.0 μB, and metastable, as freeing carriers to a band gains 0.12 eV"}, "−1": {"r²SCAN at the core": "3 Si at 1.71–1.78 Å, 0.0 μB", "r²SCAN in the perfect crystal": "4 Si at 1.91–1.92 Å, 0.0 μB, and metastable, as freeing carriers to a band gains 0.35 eV"}, "−3": {"r²SCAN at the core": "changes the other dislocation's bonds, probably by passing carriers to it", "r²SCAN in the perfect crystal": "leaves electrons in a band"}}, "charge_levels": {"about": "Transitions between the charges that count, in eV above the perfect crystal's valence edge, so with no shallow, hydrogen-like ones. HSE06 has only the charges that r²SCAN makes stable in or near its gap, at the core or in the crystal. The core's are given only within the window in which the clean core stays neutral, as judged by the clean array's bands and by opening or forming a bond to trap two carriers, with like trials of one. Here it's narrowed by a deeper trap, which separate runs found by relaxing a guest's charged form without the guest.", "r²SCAN": {"crystal's_gap": 2.61, "in_the_perfect_crystal": "none found", "window": [0.69, 1.22], "at_the_core": {"+1/0": 0.73, "0/−1": 1.17}, "binding_eV_with_the_Fermi_level_at_the_window's_ends": [1.65, 2.19]}, "HSE06": {"crystal's_gap": 3.14, "in_the_perfect_crystal": "none found", "window": [0.97, 1.71], "at_the_core": {"+1/0": 1.18, "0/−1": 1.52}, "binding_eV_with_the_Fermi_level_at_the_window's_ends": [1.61, 2.33]}}, "by_place": {"about": "r²SCAN's binding at each unlike place that it relaxed, with the charge +1 there and in the perfect crystal. The crystal has hexagonal and cubic sites, and the reference is the lower, so a place of the other sort includes their difference.", "columns": ["x from the core's middle (Å)", "y", "the clean site's volume (% over the crystal's)", "nearest atoms", "binding (eV)"], "rows": [[0.3, 2.1, 17.8, "3 Si at 1.72–1.74 Å", 1.65], [-2.0, 0.2, 29.2, "3 Si at 1.75–1.80 Å", 1.19], [1.2, -1.1, 35.0, "3 Si at 1.72–1.89 Å", 0.96], [0.4, 3.8, -10.8, "4 Si at 1.80–1.91 Å", 0.78], [-5.7, 8.9, 0.2, "4 Si at 1.89–1.92 Å", 0.06, "between the dislocations"], [-0.5, 1.2, -4.9, "1 C + 3 Si at 1.66–1.92 Å", -0.33]]}, "structures_in_r²SCAN": {"about": "Of the main states. Atoms are given in Å from the guest, with z along the line, and at the core y normal to {1-100}. The crystal's nearest neighbours are 1.89 Å apart. A Löwdin charge depends on its basis, and suits only a comparison of the two places.", "clean_core": {"period_ang": 10.08, "in_10.08_ang_of_line": {"rings_of_3_4_5_or_7_atoms": {"4": 1, "5": 2, "7": 2}, "atoms_without_their_four_usual_neighbours": {"C bonded to 1 C and 3 Si": 2, "C bonded to 3 Si": 3, "Si bonded to 3 C": 3, "Si bonded to 3 C and 1 Si": 2}}, "shortest_and_longest_bonds_ang": {"Si–C": [1.74, 2.07], "Si–Si": [2.21, 2.21], "C–C": [1.63, 1.63]}, "least_and_greatest_bond_angle_deg": [81, 135]}, "at_the_core": {"ang_from_the_core's_middle": 2.1, "side": "the extra half-plane's (compressed)", "clean_site's_Voronoi_volume_percent_over_the_crystal's": 17.8, "clean_site's_neighbours": {"Si": 3}, "electron's_potential_energy_at_the_clean_site_over_the_far_atoms'_eV": 0.91, "nearest_atoms": "3 Si at 1.71–1.78 Å", "ang_off_its_site": 0.17, "host_atoms_that_moved_over_0.3_bonds": 0, "Lowdin_charge_e": -0.97, "moment_added_to_the_cell_muB": 0.0, "charge_correction_eV": 0.07, "atoms": ["N 0.00 0.00 0.00", "Si -1.40 0.71 0.68", "Si 1.44 0.65 0.67", "Si 0.01 -0.33 -1.75", "C -2.77 -0.32 0.06", "C 2.79 -0.41 0.07", "C 1.52 2.39 0.06", "C -1.49 2.43 0.06", "C -1.38 0.67 -2.46", "C 1.44 0.63 -2.46", "C -1.39 0.72 2.54", "C 1.46 0.69 2.54", "C 0.65 -2.99 0.11", "Si -2.29 -2.02 0.67", "Si 2.29 -2.17 0.70", "Si 0.61 -2.73 -1.71", "Si 1.51 2.36 -1.82", "Si -2.75 -0.35 -1.85", "Si -1.46 2.39 -1.82", "Si 0.02 3.27 0.69", "Si 2.80 -0.39 -1.83"]}, "in_the_perfect_crystal": {"nearest_atoms": "4 Si at 1.91–1.92 Å", "ang_off_its_site": 0.0, "host_atoms_that_moved_over_0.3_bonds": 0, "Lowdin_charge_e": -0.86, "moment_added_to_the_cell_muB": 0.0, "charge_correction_eV": 0.09, "atoms": ["N 0.00 0.00 0.00", "Si -1.56 -0.90 0.63", "Si 1.56 -0.90 0.63", "Si 0.00 1.80 0.63", "Si 0.00 0.00 -1.92", "C -1.52 -2.65 0.00", "C -3.06 0.01 0.00", "C 1.52 -2.65 0.00", "C 3.06 0.01 0.00", "C -1.53 2.65 0.00", "C 1.53 2.65 0.00", "C 0.00 1.76 2.50", "C -1.53 -0.88 2.50", "C 1.53 -0.88 2.50", "C -1.53 -0.88 -2.50", "C 1.53 -0.88 -2.50", "C 0.00 1.77 -2.50"]}}, "notes_on_the_results": {"doubts": ["In r²SCAN the clean cell would itself take up charge at that Fermi level, so the neutral line isn't the true reference there.", "The cell's two cores are bonded differently, and the defect's has more dangling bonds than the other, so a better rebuilt core would probably bind less."]}, "run_times": ["r²SCAN relaxation of the host alone in the dipole's cell, with a search for lower electronic states, in our DFT code (480 atoms): 604 s on 16 vCPUs (AMD EPYC).", "a search of a defect's sites and shapes, with the learned potential PET-MAD, 2 runs (480 atoms): 252 to 394 s each on 16 vCPUs (AMD EPYC).", "r²SCAN relaxation of the defect in the dipole's cell, with a search for lower electronic states, in our DFT code, 12 runs (480 atoms): 314 to 760 s each on 16 vCPUs (AMD EPYC, Intel Xeon).", "relaxations with a learned potential, and not DFT, 8 runs (480 atoms): 5 to 10 s each on one shared H100.", "r²SCAN relaxation of the defect in the dipole's cell, with a search for lower electronic states, in our DFT code (480 atoms): 24 s on one H100.", "HSE06 single point of the defect in the dipole's cell, with a search for lower electronic states, in our DFT code, 3 runs (480 atoms): 25 to 32 s each on one H200.", "HSE06 single point of the host alone in the dipole's cell, with a search for lower electronic states, in our DFT code (480 atoms): 24 s on one H200.", "r²SCAN relaxation of carriers that the clean core traps, in the dipole's cell, with a search for lower electronic states, in our DFT code, 13 runs (480 atoms): 650 to 3,974 s each on 16 vCPUs (AMD EPYC, Intel Xeon).", "HSE06 single point of carriers that the clean core traps, in the dipole's cell, with a search for lower electronic states, in our DFT code, 2 runs (480 atoms): 26 to 27 s each on one H200.", "HSE06 single point of carriers that the clean core traps, in the dipole's cell, with a search for lower electronic states, in our DFT code, 4 runs (480 atoms): 965 to 1,802 s each on 16 vCPUs (AMD EPYC, AMD EPYC 9755, Intel Xeon).", "r²SCAN relaxation of the host after the guest has left, in the dipole's cell, with a search for lower electronic states, in our DFT code (480 atoms): 831 s on 16 vCPUs (Intel Xeon).", "dielectric-dependent r²SCAN hybrid single point of the defect in the dipole's cell, with a search for lower electronic states, in our DFT code (480 atoms): 43 s on one H200.", "dielectric-dependent r²SCAN hybrid single point of the host alone in the dipole's cell, with a search for lower electronic states, in our DFT code (480 atoms): 31 s on one H200.", "r²SCAN relaxation of the host alone in the perfect supercell, with a search for lower electronic states, in our DFT code (480 atoms): 204 s on 16 vCPUs (AMD EPYC).", "r²SCAN relaxation of the defect in the perfect supercell, with a search for lower electronic states, in our DFT code, 8 runs (480 atoms): 191 to 553 s each on 16 vCPUs (AMD EPYC).", "r²SCAN relaxation of the defect in the perfect supercell, with a search for lower electronic states, in our DFT code (480 atoms): 21 s on one H100.", "HSE06 single point of the defect in the perfect supercell, with a search for lower electronic states, in our DFT code, 2 runs (480 atoms): 27 s each on one H100.", "HSE06 single point of the host alone in the perfect supercell, with a search for lower electronic states, in our DFT code (480 atoms): 27 s on one H100.", "HSE06 single point of the defect in the perfect supercell, with a search for lower electronic states, in our DFT code (480 atoms): 25 s on one H200.", "dielectric-dependent r²SCAN hybrid single point of the defect in the perfect supercell, with a search for lower electronic states, in our DFT code (480 atoms): 39 s on one H100.", "dielectric-dependent r²SCAN hybrid single point of the host alone in the perfect supercell, with a search for lower electronic states, in our DFT code (480 atoms): 33 s on one H100."]}